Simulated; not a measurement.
{"formula": "Ga4GeSb2Se", "space_group": "I-42m", "property": "piezoelectric response", "method": {"name": "r²SCAN+rVV10, from the Berry phases and stresses of strained cells, the Born charges and the vibrations at Γ, at 0 K, with the response to a field in r²SCAN", "program": "dft", "known_error": "In our tests of r²SCAN on three crystals like wurtzite, d₃₃ was 2 to 20% from the measured one, and a soft crystal's coefficients, or those whose electrons' and atoms' parts largely cancel, can be much further off."}, "notes": ["The coefficients are the independent ones of one domain, in Voigt's notation, with x along a and y in the plane of a and b. e is for a held strain, and d for a free crystal.", "The remaining notes are on the crystal's structure and ground state.", "The ground state's two gaps alone don't show whether spin–orbit coupling has inverted the bands.", "With spin–orbit coupling a gap in r²SCAN+rVV10 is usually too narrow, unless the bands are inverted, so it needn't be nearer the real one than the gap without."], "caution": "Some of these results are doubtful; see the notes after them.", "values": {"largest_longitudinal_e_C_per_m2": 0.42, "largest_longitudinal_d_pC_per_N": 4.7, "largest_shear_d_pC_per_N": 8.4, "size_of_hydrostatic_d_pC_per_N": 0.0, "largest_longitudinal_g_mV_m_per_N": 30.6, "largest_thickness_coupling_k2_percent": 1.0, "largest_shear_thickness_coupling_k2_percent": 2.0, "largest_clamped_film_e31f_C_per_m2": 0.37, "largest_harvesting_figure_GPa": 0.9, "e_C_per_m2": {"e14": 0.37, "e36": 0.35}, "d_pC_per_N": {"d14": 8.4, "d36": 7.7}, "elastic_constants_GPa": {"C11": 89.5, "C12": 42.8, "C13": 41.3, "C33": 91.0, "C44": 43.6, "C66": 45.2}}, "structure": {"cell": {"a": 5.921, "c": 11.854}, "sites": [["Ga", "8i", 0.2395, 0.2395, 0.1182], ["Ge", "2a", 0, 0, 0], ["Sb", "4d", 0, 0.5, 0.25], ["Se", "2b", 0, 0, 0.5]], "relaxed_in": "r²SCAN+rVV10", "starting_structure": "a calculated one from the Alexandria database"}, "ground_state": {"method": "r²SCAN+rVV10", "program": "dft", "energy_above_hull_meV_per_atom": 27, "magnetic_order": "none"}, "notes_on_the_results": {"notes": ["The longitudinal e is largest in size along (x, y, z) = (0.58, 0.58, 0.58), at +0.42 C/m². Of that, +0.92 comes from the electrons with the atoms held, and −0.50 from the atoms' shifts.", "A plate's most nearly longitudinal thickness vibration has a coupling k² of up to 1.0%, with the plate's normal along (x, y, z) = (0.58, 0.58, 0.58). Along it, the static permittivity with the cell held is 17.2, and the stiffness against stretching is 117 GPa. A shear thickness vibration's k² is up to 2.0%, with the normal along the lattice's [110]. Its motion is along (x, y, z) = (0.00, 0.00, 1.00), with an e of 0.37 C/m² in size and a stiffness at zero field of 43.6 GPa. The static permittivity along that normal is 17.1.", "In a film that its substrate holds in the plane, the transverse coefficient e₃₁,f, which is the charge on its faces for a stretch in the plane, is up to 0.37 C/m² in size, with the film's normal along a. With that normal, e₃₁,f is −0.37 C/m² for a stretch along (x, y, z) = (0.00, 0.71, −0.71), against +0.37 for one across that. Of the −0.37, −0.80 comes from the electrons with the atoms held, and +0.43 from the atoms' shifts, to which the vibration at 227 cm⁻¹ (61% Ga and 38% Sb, by kinetic energy) gives +0.26. The harvesting figure e₃₁,f²/ε is up to 0.9 GPa, with the normal along a, where the film's relative permittivity is 17.1.", "In size, the largest longitudinal d is 4.7 pC/N, along (x, y, z) = (0.58, 0.58, 0.58). The largest voltage coefficient g of a plate with electrodes on its faces, which is d over the free crystal's permittivity, both along its normal, is 30.6 mV m/N, along (x, y, z) = (0.58, 0.58, 0.58). The largest shear coefficient of any cut is 8.4 pC/N in size, with the field along a, and the shear in the plane normal to the field. The crystal isn't polar, so an equal pressure on all sides gives no polarisation.", "Spin–orbit coupling may invert the bands, and these values, which leave it out, could then be far off.", "The remaining notes are on the crystal's structure and ground state.", "In r²SCAN+rVV10, a gap as narrow as this crystal's is often half the real one, or less."]}, "run_times": {"this_property": ["r²SCAN+rVV10 finite-difference Γ-point phonons with their ground state (8 atoms, 200 k-points): 85 s on 16 vCPUs (AMD EPYC).", "r²SCAN DFPT permittivity and Born charges with their ground state (8 atoms, 200 k-points, further k-points of its own for the field's response): 3.4 min on 4 vCPUs (Intel Xeon 6975P-C).", "r²SCAN+rVV10 single point with Berry-phase polarisation (8 atoms, 8×8×8 k-mesh): 1.7 min on 4 vCPUs (AMD EPYC).", "r²SCAN+rVV10 single point with Berry-phase polarisation, 4 runs (8 atoms, 8×8×8 k-mesh): 52 to 71 s each on 16 vCPUs (AMD EPYC), summing to 4.1 min.", "Together these used 1.8 vCPU-hours."]}}